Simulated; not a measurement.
{"title": "Ta dissolved in orthorhombic MoN", "series": ["Guests in orthorhombic MoN, between the sites", "Guests in orthorhombic MoN, on the Mo site", "Ta in conducting nitrides, between the sites", "Ta in conducting nitrides, on a metal's site"], "method": "Plane-wave PAW DFT in our DFT code, in a neutral periodic cell of the ideal crystal, of fixed size, at 0 K, with no zero-point energy or spin–orbit coupling. The learned potential PET-OMat-S 1.0 proposed starting structures, and gives none of the values. r²SCAN relaxed them with quicker settings: a 2×2×2 k-mesh, a smearing of 0.2 eV, coarser grids, larger cores for a host's late metals, and plane waves that fade out around 390 eV. r²SCAN's energies are single points at those structures, on a 7×7×6 mesh (interpolated from a coarser one) with that cutoff at 510 eV and a search for lower electronic and magnetic states, and are extrapolated from a smearing of 0.1 eV to none. PBEsol, RPBE and optB86b-vdW gave single points on the coarse mesh, with spin only where r²SCAN has moments and with those structures stretched to each one's own lattice, and take r²SCAN's correction for the mesh. Tantalum has 13 valence electrons.", "definitions": "A solution energy is that of putting one guest atom in the crystal, and is positive where that costs energy. The guest comes from body-centred cubic Ta. A removed host atom goes to a reservoir at either of two limits. Each is where the host meets that pure element (body-centred cubic Mo; N₂ gas) or, if that comes first, where the other element's vacancies cost nothing. Each method has its own limits, which are named as in r²SCAN. These are outer bounds, which ignore antisites, the host's other compounds and any that the guest would form. A relaxation volume is by how much the defect would swell the crystal at a fixed shape (which the bulk modulus also assumes), from the cell's pressure. The strain energy is roughly what that swelling would take off the solution energy, and hasn't been taken off. A route's highest saddle includes the making of any vacancy, and so is its activation energy in equilibrium, along its easiest direction. Routes and sites that aren't listed aren't compared, and may be lower.", "known_errors": "These solution energies haven't been checked against measurements. Interstitials' barriers in compounds haven't been checked against measurements. In compounds, activation energies were on average 51% off the measured ones, and 9 of 10 were too high. That misses our mark for the values. In tests, a final mesh 1.6 times as dense moved 9 solution energies by 0.03 eV on average (0.9% of their size, and 0.06 eV at most). Cells of twice the size moved 15 solution energies by 0.05 eV on average (1.4% of their size, and 0.19 eV at most). VASP in our DFT code's place moved 9 solution energies by 0.01 eV on average (0.3% of their size, and 0.03 eV at most).", "doubts": ["Some of these results are doubtful; see the notes after them."], "host": {"name": "orthorhombic MoN", "structure": "MnP type, a distortion of the NiAs stacking, as a model of the hexagonal δ phase, which is unstable at 0 K in r²SCAN", "space_group": "Pnma (62)", "r²SCAN lattice constants, Å": [5.619, 2.854, 5.016], "r²SCAN bulk modulus, GPa": 355, "supercell": "96 sites, at least 10.24 Å from their images", "formation energy, eV per atom": {"r²SCAN": -0.51, "PBEsol": -0.61, "RPBE": -0.22, "optB86b-vdW": -0.59}, "r²SCAN mean Bader charges, e": {"Mo": 1.48, "N": -1.48}, "r²SCAN chemical potentials, in eV from the pure elements'": {"Mo-rich": {"Mo": 0.0, "N": -1.03}, "N-rich": {"Mo": -1.03, "N": 0.0}}}, "sites": {"on the Mo site": {"solution energy, eV": {"against pure Mo": {"r²SCAN": -1.17, "PBEsol": -1.07, "RPBE": -1.07, "optB86b-vdW": -1.09}, "Mo-rich": {"r²SCAN": -1.17, "PBEsol": -1.07, "RPBE": -1.07, "optB86b-vdW": -1.09}, "N-rich": {"r²SCAN": -2.2, "PBEsol": -2.14, "RPBE": -1.51, "optB86b-vdW": -2.17}}, "agreement": "r²SCAN, PBEsol, RPBE and optB86b-vdW put its value against pure Mo from -1.17 to -1.07 eV, a spread of 9% of r²SCAN's value.", "in r²SCAN": {"guest's nearest atoms' distances, Å": {"N": [2.15, 2.15, 2.17, 2.17, 2.17, 2.23], "Mo": [2.66, 2.67]}, "guest's Bader charge, e": 2.03, "guest's Bader volume, Å³": 10.2, "guest's moment, μB": 0.0, "relaxation volume, Å³": 1.7, "those distances in the perfect crystal, Å": {"N": [2.15, 2.18, 2.18, 2.18, 2.18, 2.22], "Mo": [2.65, 2.65]}, "guest's distance from the site, Å": 0.03, "largest move of a host atom, Å": 0.07, "strain energy of the fixed cell, eV": 0.0, "atoms around the guest (x y z from it, Å)": "N 1.53 0.00 1.51; N 1.31 1.40 -0.98; N 1.35 -1.41 -0.94; N -1.48 1.43 0.70; N -1.46 -1.44 0.72; N -1.33 -0.02 -1.79; Mo 0.04 1.38 2.27; Mo 0.04 -1.40 2.27; Mo -2.82 -0.05 -0.27; Mo 2.83 0.04 -0.25; Mo 0.02 2.90 0.04; Mo 0.01 -2.92 0.04; Mo 0.04 -1.39 -2.76; Mo 0.03 1.37 -2.78; N -1.31 0.01 3.23"}}, "added, as an interstitial": {"solution energy, eV": {"r²SCAN": 7.0, "PBEsol": 7.23, "RPBE": 6.56, "optB86b-vdW": 6.96}, "agreement": "r²SCAN, PBEsol, RPBE and optB86b-vdW put it from 6.56 to 7.23 eV, a spread of 10% of r²SCAN's value.", "in r²SCAN": {"form": "The guest is on a site of Mo, 0.04 Å from its centre. An atom of Mo (2.7 Å from the guest) lies off the sites, 1.9 Å from an atom of N.", "guest's nearest atoms' distances, Å": {"N": [2.13, 2.13, 2.14, 2.16, 2.24, 2.29], "Mo": [2.7]}, "guest's Bader charge, e": 2.01, "guest's Bader volume, Å³": 10.3, "guest's moment, μB": 0.0, "relaxation volume, Å³": 25.1, "atoms around the guest (x y z from it, Å)": "N -1.44 -0.03 -1.57; N -1.26 -1.42 0.96; N -1.31 1.40 0.95; N 1.50 -1.50 -0.41; N 1.52 1.52 -0.62; N 1.37 0.02 1.84; Mo 1.91 -0.18 -1.89; Mo -2.78 -0.06 0.21; Mo -0.02 1.58 -2.38; Mo 0.02 2.87 0.03; Mo 0.02 -2.95 0.04; Mo 2.91 0.03 0.45; Mo -0.05 -1.65 -2.48; Mo 0.00 1.38 2.74; Mo 0.00 -1.38 2.77", "strain energy of the fixed cell, eV": 0.72}}}, "compared": {"Mo-rich": {"lowest of these sites": {"r²SCAN": "Mo site", "PBEsol": "Mo site", "RPBE": "Mo site", "optB86b-vdW": "Mo site"}, "each route's highest saddle over the guest on its lowest site, eV": {"as an interstitial": {"r²SCAN": 10.68, "PBEsol": 10.48, "RPBE": 9.89, "optB86b-vdW": 10.27}, "by Mo vacancies": {"r²SCAN": 3.68, "PBEsol": 4.1, "RPBE": 3.15, "optB86b-vdW": 3.96}}, "lowest of these routes": {"r²SCAN": "by Mo vacancies", "PBEsol": "by Mo vacancies", "RPBE": "by Mo vacancies", "optB86b-vdW": "by Mo vacancies"}}, "N-rich": {"lowest of these sites": {"r²SCAN": "Mo site", "PBEsol": "Mo site", "RPBE": "Mo site", "optB86b-vdW": "Mo site"}, "each route's highest saddle over the guest on its lowest site, or in a pair with a vacancy where that lies lower, eV": {"as an interstitial": {"r²SCAN": 12.03, "PBEsol": 11.8, "RPBE": 10.52, "optB86b-vdW": 11.6}, "by Mo vacancies": {"r²SCAN": 2.99, "PBEsol": 3.28, "RPBE": 2.9, "optB86b-vdW": 3.15}}, "such a pair's depth under the lowest site, with its vacancy paid for and with no clusters, eV": {"on Mo sites": {"r²SCAN": 0.33, "PBEsol": 0.25, "RPBE": 0.19, "optB86b-vdW": 0.26}}, "lowest of these routes": {"r²SCAN": "by Mo vacancies", "PBEsol": "by Mo vacancies", "RPBE": "by Mo vacancies", "optB86b-vdW": "by Mo vacancies"}}}, "notes_on_the_results": {"doubts": ["With the quicker settings the perfect supercell distorts by itself, and gains 0.07 eV. Its defects may distort it differently, so their energies are uncertain by about that much.", "The route as an interstitial has doubts, which its own record lists.", "The route by Mo vacancies has doubts, which its own record lists."]}, "run_times": ["r²SCAN relaxation of the perfect supercell, in our DFT code (96 atoms): 48 s on 16 vCPUs (AMD EPYC).", "r²SCAN single points at the full cutoff, on the fine mesh with a search for lower electronic states, and on the coarse mesh, in our DFT code, 10 runs (96 to 97 atoms): 607 to 2,299 s each on 16 vCPUs (AMD EPYC, Intel Xeon).", "single points in PBEsol, RPBE, optB86b-vdW, in our DFT code, 3 runs (96 to 97 atoms): 63 to 851 s each on 8 vCPUs (AMD EPYC, AMD EPYC 9755, Intel Xeon).", "relaxations of a reference crystal or molecule in each functional, in our DFT code, 8 runs (1 to 8 atoms): 5 to 66 s each on 8 vCPUs (AMD EPYC).", "a search for single sites' forms with the learned potential PET-OMat-S 1.0, which only proposes structures (96 atoms): 46 s on 4 vCPUs (Intel Xeon).", "r²SCAN relaxations of one site, in our DFT code (96 atoms): 205 s on 8 vCPUs (AMD EPYC).", "a search for forms and paths with the learned potential PET-OMat-S 1.0, which only proposes structures (97 atoms): 4,022 s on 8 vCPUs (AMD EPYC).", "a stretch of the search for the lowest path, which is many r²SCAN relaxations and elastic bands, in our DFT code, 7 runs (97 atoms): 7 to 3,680 s each on 16 vCPUs (Intel Xeon)."]}